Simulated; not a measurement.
{"what": "The least recoil energy that knocks Cl off a surface, as in sputtering and in the ion step of plasma atomic layer etching", "surface": "Si(111), with one H on each top Si atom, then modified (H replaced by Cl: 1 in the cell, or 0.9 per nm²)", "kick": "It's given to the Cl atom, along the outward normal.", "series": "Other records change the material, its ending, the modifier, its coverage, the kicked atoms or the angle.", "method": "Born–Oppenheimer molecular dynamics in plane-wave PAW DFT, with r²SCAN in VASP, a cutoff of 400 eV and no dipole correction. It has a shifted 2×2 mesh, Gaussian smearing of 0.08 eV, whose free energy it follows, and the PAW files Cl, H and Si.", "search": "The kicked atoms are given one common velocity, and the rest start still, at 0 K. Velocity Verlet moves them on VASP's forces, with no thermostat and a time step that keeps each move under about 0.1 Å. As bonds stretch, the electrons are solved again from spin-polarised starts, and a lower state is taken. A trial near the threshold then goes back to about where that state became the lower. The energy that it still gains is added to the outward motion of the kicked atoms and their ligands. A trial ends once the leading atom has turned back, or has come clear, with whatever it carries, by 2.5 Å more than the covalent radii's sum and at least 4 Å, or by 0.8 Å less once it's over the whole slab and pulled by under 0.2 eV/Å. One that does neither in 1.6 ps or 700 steps, or that nears the slab's next image, counts as not leaving. One that is clear counts as leaving if it has energy to spare. That is its kinetic energy along the normal, less the binding that remains and the numerical drift of the total energy, of which a hot molecule, or one with atoms that weren't kicked, is charged only its rise's share. The binding comes from the slab and the fragment calculated apart, each neutral and as it stands. Kicks are tried until one that takes it off and one that doesn't lie within 6%. That assumes that a stronger kick never does less, which can fail where the atom runs into others or can take them with it. Where that seemed likely, a weaker kick was tried too.", "limits": "This is one site and one direction, and counts only the first flight. What leaves is taken to be neutral, and the electrons stay in their lowest state that was found. Their total spin is free to change, which a real flight may be too quick for, and would then cost more. There are no vibrations, which would spread the threshold, and no spin–orbit coupling, which would lower it for a heavy open-shell atom. It isn't the ion energy at which sputtering begins, since an ion passes on only part of its energy, and that has to be turned outwards.", "check_against_measurements": "Three thresholds in r²SCAN were checked against electron-beam damage. A threshold's largest part is the energy to free an atom, which was checked by 24 elements' cohesive energies, without zero-point or spin–orbit terms. In r²SCAN those are a mean of 0.36 eV (6%) off, and the differences between elements 0.51 eV (25%), of which 94% have the right sign. The three thresholds meet the marks that were set beforehand, but those differences miss theirs, of 20%, so a comparison between elemental solids is rough. Its bonds to other elements weren't checked.", "slab": "ClH₁₇Si₅₄, over 115 Å². The slab was cut from the bulk crystal, with 3 bilayers and an H-capped back. The lowest bilayer and its H are held. The modified layer is the lowest, in r²SCAN+rVV10 in our DFT code, of those that learned potentials proposed after 4,527 trial structures. A plasma leaves a layer that is less ordered, and often thicker. Its lattice is r²SCAN+rVV10's, from our DFT code. Its free atoms were relaxed in r²SCAN in VASP, to a largest force of 0.02 eV/Å.", "threshold_in_r²SCAN": {"eV": 4.76, "between_eV": [4.639, 4.894], "found": "where the spare energy vanishes, by interpolation", "the_Cl_leaves_just_above_it_as": "Cl", "ratio_to_the_frozen_removal_energy": 1.14}, "the_kicked_atoms": {"about": "In r²SCAN, before the kick. Bonds are judged by distance, up to 1.25 times the covalent radii's sum, but none is counted between a compound's cations, and only one for an H on a non-metal. Bader's charges scatter by about 0.1 e between like atoms, and divide a bond between the host's own atoms unreliably.", "kicked_mass_Da": 35.5, "depth_of_the_Cl_under_the_highest_atom_Å": 0.0, "bonds_to_the_rest_Å": {"Cl–Si": [2.09]}, "Bader_charges_e": {"the_kicked_Cl": -0.75, "mean_of_the_atoms_that_hold_it": {"Si": 0.46}}, "the_slab's_gap_on_these_k_points_eV": 1.46}, "frozen_removal_energy": {"about": "The energy to take the kicked atoms far away with every atom frozen, theirs and the slab's, as single points on the r²SCAN structure. The slab and the free atoms are each neutral, and each the lowest that a few starting spins led to. The other methods start from r²SCAN's electronic states, and only rVV10 has long-range dispersion. Nothing relaxes, so it's more than a desorption energy.", "eV": {"r²SCAN": 4.16, "r²SCAN+rVV10": 4.26, "PBEsol": 4.43, "RPBE": 3.91, "HSE06": 4.17}, "the_methods": "agree that it costs energy", "spread_eV": 0.52, "spread_%_of_r²SCAN's": 12.5, "moments_in_r²SCAN_μB": {"free Cl": 1, "the slab that is left": 1.0}}, "trials_in_r²SCAN": [{"kick_eV": 4.639, "outcome": "Cl comes clear, but would fall back", "after_fs": 111, "steps_calculated": 52, "highest_rise_Å": 2.83, "kinetic_energy_along_the_normal_eV": 0.34, "binding_that_remains_eV": 0.45, "spare_eV": -0.15, "gained_by_changes_of_spin_state_eV": 0.01, "drift_of_the_total_energy_%_of_the_kick": 0.8}, {"kick_eV": 4.894, "outcome": "Cl leaves", "after_fs": 95, "steps_calculated": 45, "highest_rise_Å": 2.84, "kinetic_energy_along_the_normal_eV": 0.65, "binding_that_remains_eV": 0.45, "spare_eV": 0.16, "gained_by_changes_of_spin_state_eV": 0.01, "drift_of_the_total_energy_%_of_the_kick": 0.7}, {"kick_eV": 6.123, "outcome": "Cl leaves", "after_fs": 68, "steps_calculated": 34, "highest_rise_Å": 2.83, "kinetic_energy_along_the_normal_eV": 2.03, "binding_that_remains_eV": 0.43, "spare_eV": 1.57, "gained_by_changes_of_spin_state_eV": 0.01, "drift_of_the_total_energy_%_of_the_kick": 0.5}], "the_slowest_flight_that_left": {"about": "In r²SCAN, after the kick of 4.894 eV. The rise, the kinetic energy and the pull are along the normal, for the centre of mass of the kicked atoms with any ligands that hung on them, less any that have broken away. Their moment is that within the PAW spheres, which hold only part of it.", "columns": ["fs", "rise_Å", "kinetic_energy_eV", "the_cell's_potential_energy_eV", "pull_back_eV_per_Å", "moment_μB"], "rows": [[10.29, 0.51, 3.95, 0.92, 2.59, 0.0], [22.83, 1.04, 2.65, 2.1, 2.22, 0.0], [38.23, 1.56, 1.63, 3.06, 1.67, 0.0], [55.83, 2.02, 1.02, 3.72, 0.92, 0.35], [80.03, 2.54, 0.73, 4.04, 0.33, 0.42]], "hardest_pull_eV_per_Å": 2.59, "at_a_rise_of_Å": 0.51, "as_Cl_comes_clear": {"angle_from_the_normal_deg": 0, "kinetic_energy_of_its_sideways_motion_eV": 0.0, "kinetic_energy_of_the_slab_eV": 0.18, "largest_move_of_an_atom_of_the_slab_Å": 0.34}}, "least_energy_of_a_particle_that_could_give_the_kick": {"about": "By the kinematics of one elastic head-on collision, from the r²SCAN threshold. They hold only for one direct hit from behind the atom, as by an electron that has crossed a thin foil, and aren't thresholds for a plasma's ions.", "an_ion_eV": {"He": 13.1, "Ne": 5.15, "Ar": 4.78, "Kr": 5.7, "Xe": 7.11}, "an_electron_keV": 71.9}, "tests_of_the_method": {"The frozen removal energy in r²SCAN on a Γ-centred 3×3 mesh": {"eV": 4.16, "difference_eV": 0.0, "difference_%": 0.0}}, "structure": {"about": "In Å, with atoms counted from 0.", "cell": [[11.531, 0.0, 0.0], [-5.766, 9.986, 0.0], [0.0, 0.0, 24.6]], "symbols": ["Si", "Si", "Si", "Si", "Si", "Si", "Si", "Si", "Si", "Si", "Si", "Si", "Si", "Si", "Si", "Si", "Si", "Si", "H", "H", "H", "H", "H", "H", "H", "H", "H", "Si", "Si", "Si", "Si", "Si", "Si", "Si", "Si", "Si", "Si", "Si", "Si", "Si", "Si", "Si", "Si", "Si", "Si", "Si", "Si", "Si", "Si", "Si", "Si", "Si", "Si", "Si", "Si", "Si", "Si", "Si", "Si", "Si", "Si", "Si", "Si", "H", "H", "H", "H", "H", "H", "H", "Cl", "H"], "positions": [[1.922, 7.767, 3.496], [5.766, 1.11, 3.496], [3.844, 4.438, 3.496], [5.766, 7.767, 3.496], [9.609, 1.11, 3.496], [7.687, 4.438, 3.496], [-1.922, 7.767, 3.496], [1.922, 1.11, 3.496], [0.0, 4.438, 3.496], [0.0, 6.658, 4.28], [3.844, 0.0, 4.28], [1.922, 3.329, 4.28], [3.844, 6.658, 4.28], [7.687, 0.0, 4.28], [5.766, 3.329, 4.28], [-3.844, 6.658, 4.28], [0.0, 0.0, 4.28], [-1.922, 3.329, 4.28], [1.922, 7.767, 2.0], [5.766, 1.11, 2.0], [3.844, 4.438, 2.0], [5.766, 7.767, 2.0], [9.609, 1.11, 2.0], [7.687, 4.438, 2.0], [-1.922, 7.767, 2.0], [1.922, 1.11, 2.0], [0.0, 4.438, 2.0], [3.843, 6.659, 6.63], [7.688, 0.001, 6.628], [5.765, 3.332, 6.629], [-3.845, 6.659, 6.63], [-5.766, 9.988, 6.63], [-1.921, 3.331, 6.629], [-0.001, 6.657, 6.629], [3.841, 0.001, 6.628], [1.919, 3.331, 6.629], [1.922, 5.549, 7.418], [-0.001, 8.878, 7.41], [3.843, 2.221, 7.409], [5.765, 5.55, 7.418], [3.844, 8.878, 7.418], [7.687, 2.221, 7.409], [-1.923, 5.549, 7.418], [-3.845, 8.878, 7.418], [-0.001, 2.22, 7.418], [5.764, 5.55, 9.77], [3.842, 8.879, 9.77], [7.696, 2.227, 9.761], [-1.923, 5.55, 9.77], [-3.845, 8.879, 9.77], [-0.001, 2.221, 9.77], [1.921, 5.55, 9.77], [-0.001, 8.868, 9.762], [3.833, 2.227, 9.762], [3.844, 4.442, 10.536], [1.923, 7.769, 10.536], [5.765, 1.112, 10.489], [7.686, 4.442, 10.536], [5.765, 7.769, 10.532], [9.609, 1.11, 10.536], [-0.001, 4.44, 10.532], [-1.925, 7.769, 10.536], [1.92, 1.11, 10.536], [1.92, 1.115, 12.028], [-0.001, 4.44, 12.026], [1.918, 7.767, 12.028], [-1.92, 7.767, 12.028], [9.609, 1.115, 12.028], [7.69, 4.439, 12.028], [3.84, 4.439, 12.028], [5.765, 1.112, 12.576], [5.765, 7.769, 12.026]], "held_atoms": [0, 1, 2, 3, 4, 5, 6, 7, 8, 9, 10, 11, 12, 13, 14, 15, 16, 17, 18, 19, 20, 21, 22, 23, 24, 25, 26], "kicked_atoms": [70], "direction_of_the_kick": [0, 0, 1], "moves_of_over_0.2_Å_by_the_end_of_the_trial_at_4.894_eV": {"Si 47": [-0.06, -0.04, 0.23], "Si 52": [0.0, 0.07, 0.23], "Si 53": [0.06, -0.04, 0.24], "Si 56": [0.0, 0.0, 0.35], "Cl 70": [0.0, 0.0, 2.84]}}, "run_times": ["r²SCAN relaxation in VASP (72 atoms): 180 s on 32 vCPUs (Intel Xeon).", "single point in VASP (r²SCAN), 7 runs (71 to 72 atoms): 38 to 639 s each on 32 vCPUs (AMD EPYC, Intel Xeon).", "single points of a free atom or molecule in VASP, in several spin states (r²SCAN) (1 atoms): 31 s on 16 vCPUs (AMD EPYC).", "a leg of a r²SCAN trajectory in VASP, 3 runs (72 atoms): 1,858 to 2,641 s each on 32 vCPUs (AMD EPYC, Intel Xeon).", "single points in VASP (r²SCAN, r²SCAN+rVV10, PBEsol, RPBE), 2 runs (71 to 72 atoms): 172 to 199 s each on 32 vCPUs (AMD EPYC, Intel Xeon).", "single points of a free atom or molecule in VASP, in several spin states (r²SCAN, r²SCAN+rVV10, PBEsol, RPBE) (1 atoms): 41 s on 16 vCPUs (AMD EPYC).", "r²SCAN single point in VASP, with Bader's charges by critic2 (72 atoms): 76 s on 32 vCPUs (Intel Xeon).", "single points in VASP (r²SCAN, HSE06), 2 runs (71 to 72 atoms): 678 to 1,761 s each on 32 vCPUs (AMD EPYC, Intel Xeon).", "single points of a free atom or molecule in VASP, in several spin states (r²SCAN, HSE06) (1 atoms): 42 s on 16 vCPUs (Intel Xeon)."]}